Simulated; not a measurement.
{"formula": "Ta2NbMn9", "space_group": "P1", "property": "orbital make-up of the electronic states", "method": {"name": "r²SCAN, with Löwdin's projections of the states", "program": "our DFT code", "known_error": "In our tests on 61 crystals, our DFT code and VASP agreed within 0.05 eV on a centre and 1 point on a share nine times in ten, but another choice of orbitals often changes a share by 10 to 60% of itself, and typically moves a centre by 0.1 eV, or by 0.3 for an early metal's d and 0.7 for a metal's p."}, "notes": ["Our DFT code projects the states on free atoms' orbitals, made orthogonal by Löwdin's method, and our own script averages over energy, so counts and shares are approximate.", "A shell's centre is the mean energy of the middle 80% of its filled states, over all its element's atoms, and its marks are the means around their 10% and 90% points. Its count includes its share of the bonds, so a formally empty shell has one too.", "Energies are from the Fermi level, and states are counted down to −12 eV, or −17 for Ta 5d and Nb 4d. A shell may have gaps between its marks, so its centre is a mean and needn't be a level. Weight in a distant band can pull a mark far out, and the centre too.", "Densities of states are of both spins, and are converged to about 5%, except beside narrow peaks and in dips. Those at the Fermi level are averaged over about 0.1 eV, so beside a steep edge they take in its tail.", "The rest of the states lies in shells that aren't named, such as most elements' outer s, or in no orbital, as between the atoms. Most metals' empty p shells aren't projected on, so their neighbours' counts and shares take in part of that weight.", "These states are calculated without spin–orbit coupling, which would split Ta 5d.", "The remaining notes are on the crystal's structure and ground state.", "A non-collinear magnetic order, of which none was calculated, may be lower.", "r²SCAN can give a metal moments that are too large, or that the real one lacks, and can choose the wrong order.", "r²SCAN's large moments on Mn made several metals' volumes over 5% too large in our tests."], "caution": "The crystal's structure or ground state is in some doubt; see the notes after the results.", "values": {"filled_shells": {"Ta 5d": {"electrons_per_atom": 4.2, "centre_eV": -2.27, "lower_mark_eV": -4.6, "upper_mark_eV": -0.5}, "Nb 4d": {"electrons_per_atom": 4.5, "centre_eV": -2.14, "lower_mark_eV": -4.5, "upper_mark_eV": -0.5}, "Mn 3d": {"electrons_per_atom": 5.7, "centre_eV": -2.78, "lower_mark_eV": -4.4, "upper_mark_eV": -0.8}}, "states_at_the_fermi_level_per_eV_per_atom": 0.77, "mean_states_per_eV_per_atom_in_ranges_from_the_fermi_level": {"−1.5 to 0 eV": 0.95, "−0.3 to 0 eV": 0.77, "0 to 0.3 eV": 0.95, "0 to 1.5 eV": 1.1}, "shares_at_the_fermi_level_percent": {"Mn 3d": 62, "Ta 5d": 16, "Nb 4d": 9, "the rest": 12}, "states_at_the_fermi_level_per_eV_per_atom_of_its_element": {"Ta 5d": 0.75, "Nb 4d": 0.84, "Mn 3d": 0.64}}, "structure": {"cell": {"a": 4.915, "b": 4.927, "c": 8.031, "alpha": 90.08, "beta": 90.26, "gamma": 119.76}, "sites": [["Ta", "1a", 0, 0, 0], ["Ta", "1a", 0.3318, 0.6674, 0.1328], ["Nb", "1a", 0.3385, 0.6644, 0.5013], ["Mn", "1a", 0.0015, 0.0044, 0.6266], ["Mn", "1a", 0.3367, 0.182, 0.3108], ["Mn", "1a", 0.4734, 0.5274, 0.8128], ["Mn", "1a", 0.4845, 0.0113, 0.8169], ["Mn", "1a", 0.6618, 0.3263, 0.5645], ["Mn", "1a", 0.6621, 0.3389, 0.0637], ["Mn", "1a", 0.842, 0.1815, 0.3096], ["Mn", "1a", 0.8548, 0.7044, 0.3159], ["Mn", "1a", 0.988, 0.5169, 0.8154]], "relaxed_in": "r²SCAN", "starting_structure": "a calculated one, made by putting other elements into a structure from the Materials Project or the Crystallography Open Database and relaxing it with the learned potential PET-OMat"}, "ground_state": {"method": "r²SCAN", "program": "our DFT code", "energy_above_hull_meV_per_atom": 46, "magnetic_order": "ferrimagnetic", "kind_of_order_is_decided_in_this_method": false}, "notes_on_the_results": {"notes": ["Within 1.5 eV of the Fermi level the density of states, per eV and atom and averaged over about 0.1 eV, is highest (1.30) at +0.75 eV. Within 1.5 eV of the Fermi level it is lowest (0.74) at −0.05 eV.", "The remaining notes are on the crystal's structure and ground state.", "The crystal's relaxation began in space group P3m1 with 12 atoms in the primitive cell, and didn't keep that symmetry.", "The magnetic order is undecided, since the lowest states are too close to rank with confidence."]}, "run_times": {"this_property": ["Our DFT code, r²SCAN single point with density of states (12 atoms, 320 k-points, 1,800-point k-mesh for the density of states, spin-polarised): 7.5 min on 16 vCPUs (AMD EPYC)."]}}